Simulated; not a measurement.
{"formula": "La2P4O13", "space_group": "C2/c", "property": "Bader charges", "method": {"name": "r²SCAN, with Bader's analysis of the density", "program": "our DFT code", "known_error": "In our tests on over 100 crystals, our DFT code's and VASP's mean charges of an element differed by 0.01 e in the median, and by about 0.3 e at most, in perchlorates, where our DFT code's match a calculation with all the electrons."}, "notes": ["Sites are numbered by element in the order of the structure's list, and are given only where an element's atoms differ by 0.05 e or more.", "A Bader charge is not an oxidation state: in a salt it's usually smaller, and in an alloy it also counts how the atoms share the space.", "Our own script averages the atoms' charges, and gives any maximum of the density on a bond between two like atoms of a non-metal or metalloid to those atoms.", "The remaining notes are on the crystal's structure and ground state.", "The gap in r²SCAN is typically 20 to 30% too narrow, by our tests."], "caution": "The crystal's structure or ground state is in some doubt; see the notes after the results.", "values": {"mean_charges_e": {"La": 2.34, "P": 3.89, "O": -1.56}, "charges_of_unlike_sites_e": {"O1": -1.6, "O2": -1.55, "O3": -1.62, "O4": -1.53, "O5": -1.53, "O6": -1.54, "O7": -1.54}, "mean_basin_volumes_Å3": {"La": 18.8, "P": 2.8, "O": 16.2}}, "structure": {"cell": {"a": 12.155, "b": 7.043, "c": 13.385, "beta": 105.49}, "sites": [["La", "8f", 0.1875, 0.0049, 0.0512], ["P", "8f", 0.0073, 0.3444, 0.8617], ["P", "8f", 0.2329, 0.487, 0.6591], ["O", "4e", 0, 0.7449, 0.25], ["O", "8f", 0.0008, 0.1784, 0.5685], ["O", "8f", 0.1003, 0.4778, 0.6573], ["O", "8f", 0.1073, 0.4726, 0.8947], ["O", "8f", 0.2001, 0.0088, 0.2296], ["O", "8f", 0.2421, 0.1804, 0.4034], ["O", "8f", 0.2449, 0.3356, 0.0977]], "relaxed_in": "r²SCAN", "starting_structure": "a calculated one from the Alexandria database"}, "ground_state": {"method": "r²SCAN", "program": "our DFT code", "energy_above_hull_meV_per_atom": 10, "magnetic_order": "none"}, "notes_on_the_results": {"notes": ["The basins leave out 6% of the cell, where the density is under 0.001 electrons per bohr³.", "The remaining notes are on the crystal's structure and ground state.", "Learned potentials relaxed some other structures of this formula and put them higher, and DFT didn't calculate them, so one may still be lower."]}, "run_times": {"this_property": ["Our DFT code, r²SCAN single point with Bader charges (38 atoms, 72 k-points): 23 s on 16 vCPUs (AMD EPYC)."]}}